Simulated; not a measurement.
{"molecule": "CrMe", "what": "The cross section and rate for the ionisation of methylchromium by electrons, with its polarisability, in the gas", "formula": "CH3Cr", "ligands": {"Me": "methyl"}, "about": "Each species is calculated as one molecule in vacuum, in its lowest form found. Molecules are chosen to fill series, and some have never been made.", "series": ["The ions of MMe, in the gas", "The ions of CrX, in the gas"], "method": {"structure": "The lowest form found of the neutral, a sextet, from starts that the learned potential OrbMol-v2 proposed. It was relaxed in ωB97X-D3(BJ), in PySCF.", "cross_section": "The binary-encounter-Bethe (BEB) model of Kim and Rudd (Phys. Rev. A 50, 3954), a formula with no fitted constant, on the binding and kinetic energies of Hartree–Fock orbitals from PySCF 2.15.1. Those are in def2-TZVP. The level with the largest share (68%) of the orbital that ωB97X-D3(BJ)'s ion lacks is moved to ωB97M-V's vertical ionisation energy, as is any that lies above that, and the others keep Hartree–Fock's energies, which are often too deep. The rates depend strongly on those levels, so they're rougher than the peak. It's the total over all the ions that a collision gives, but leaves out excitation followed by autoionisation. Orbitals of like energies are listed together. Atoms beyond Ne have that basis uncontracted, and SBKJC core potentials, after Huo and Kim (Chem. Phys. Lett. 319, 576). Ionisation from those cores is left out.", "on_G₀W₀'s_levels": "The same sum, on ωB97X-D3(BJ)'s orbitals in that basis, with their binding energies from PySCF's G₀W₀ (density-fitted, by analytic continuation), and with no level moved. Each estimates a band of the photoelectron spectrum, without spin–orbit coupling, though beyond about 20 eV a real band often breaks up into satellites. Levels that DFT puts deeper than 40 eV only keep DFT's energies, and are marked so. A level's make-up is Löwdin's, in the free atoms' orbitals. Each spin has levels of its own, which only roughly stand for the ion's multiplets.", "dipole_and_polarisability": "ωB97M-V without its VV10 term, in PySCF, with all electrons in x2c-TZVPPall and diffuse functions. The polarisability is the electronic part alone, from the dipole in small static fields."}, "checks_against_measurements": ["On 1 measured peak cross section of a transition metal's compound, BEB on Hartree–Fock's levels is off by 0.30 Å² (2.0%), but that is too few to judge. BEB on G₀W₀'s levels is off by 9.7%.", "The rates, and the cross sections away from the peak, aren't checked.", "On 23 measured first photoelectron bands of transition metals' compounds (mostly closed shells), G₀W₀ is off by a mean of 0.25 eV (2.6%) and at most 0.7 eV, which passes the limit of 5% that was set beforehand. Their deeper levels aren't checked.", "On 16 measured polarisabilities (of hydrides, halides, three metallocenes and OsO4), ωB97M-V is off by a mean of 0.31 Å³ (3.6%), which passes the limit of 6% that was set beforehand, as do its trends. It had no case like this one, so this counts as unchecked."], "vertical_ionisation_energy_eV": {"ωB97M-V": 7.2, "PBE0-D3(BJ)": 7.4, "r²SCAN-D4": 7.58, "B2GP-PLYP-D3(BJ)": 7.27, "CCSD(T)": 7.31}, "Hartree–Fock_orbitals_[binding_eV,kinetic_eV,electrons]": [[7.0, 22.0, 1, "moved to the ionisation energy"], [9.7, 30.8, 1], [10.2, 33.9, 1], [13.1, 72.3, 2], [13.4, 141.4, 2], [13.7, 24.8, 2], [14.7, 100.9, 2], [23.7, 32.7, 2], [54.0, 82.7, 2], [55.4, 82.6, 1], [65.5, 84.0, 3], [90.5, 45.3, 1], [99.6, 45.8, 1], [303.4, 435.9, 2]], "BEB_cross_section_Å²": {"8 eV": 0.146, "10 eV": 0.537, "12 eV": 1.1, "15 eV": 2.04, "20 eV": 3.63, "30 eV": 5.54, "50 eV": 6.9, "70 eV": 7.11, "100 eV": 6.88, "200 eV": 5.55, "500 eV": 3.36, "1000 eV": 2.07}, "its_peak": {"eV": 70, "Å²": 7.11}, "BEB_rate_coefficient_for_Maxwellian_electrons_m³_per_s": {"kT = 2 eV": {"value": 6.4e-16, "with_the_methods'_highest_and_lowest_ionisation_energies": [5.2e-16, 6.4e-16]}, "kT = 3 eV": {"value": 3.3e-15, "with_the_methods'_highest_and_lowest_ionisation_energies": [2.9e-15, 3.3e-15]}, "kT = 5 eV": {"value": 1.5e-14, "with_the_methods'_highest_and_lowest_ionisation_energies": [1.4e-14, 1.5e-14]}, "kT = 10 eV": {"value": 6.1e-14, "with_the_methods'_highest_and_lowest_ionisation_energies": [5.9e-14, 6.1e-14]}}, "on_G₀W₀'s_levels": {"G₀W₀_levels_[binding_eV,kinetic_eV,electrons,make-up]": [[7.3, 51.2, 1, "58% Cr 4s, 34% Cr 3d"], [8.3, 136.0, 4, "96% Cr 3d"], [8.8, 33.1, 1, "77% C 2p"], [9.2, 57.9, 1, "59% C 2p, 30% Cr 3d"], [12.9, 26.8, 4, "56% C 2p, 38% H 1s"], [20.7, 33.8, 2, "52% C 2s, 42% H 1s"], [47.7, 81.9, 3, "100% Cr 3p", "DFT's"], [53.1, 83.1, 3, "100% Cr 3p", "DFT's"], [77.9, 44.9, 1, "99% Cr 3s", "DFT's"], [82.8, 45.4, 1, "99% Cr 3s", "DFT's"], [277.8, 435.6, 2, "99% C 1s", "DFT's"]], "BEB_cross_section_Å²": {"8 eV": 0.0736, "10 eV": 0.672, "12 eV": 1.42, "15 eV": 2.71, "20 eV": 4.56, "30 eV": 6.86, "50 eV": 8.5, "70 eV": 8.82, "100 eV": 8.58, "200 eV": 6.98, "500 eV": 4.26, "1000 eV": 2.63}, "its_peak": {"eV": 72, "Å²": 8.82}, "BEB_rate_coefficient_for_Maxwellian_electrons_m³_per_s": {"kT = 2 eV": 7.5e-16, "kT = 3 eV": 4.1e-15, "kT = 5 eV": 1.9e-14, "kT = 10 eV": 7.7e-14}, "agreement": "Its first level, at 7.26 eV, is 1% above ωB97M-V's vertical ionisation energy. Its peak is 24% above that on Hartree–Fock's levels, and its rate at kT = 3 eV is 24% above theirs."}, "in_ωB97M-V": {"dipole_moment_D": 2.73, "mean_polarisability_Å³": 10.9}, "atoms_in_ωB97X-D3(BJ)_Å": "Cr 0.000 0.000 0.000; C 0.939 -0.483 1.772; H 1.070 -1.568 1.863; H 1.930 -0.017 1.830; H 0.353 -0.140 2.632", "run_times": ["ωB97X-D3(BJ) relaxations of a neutral species, with its vibrations, and its single points in four functionals and with spin–orbit coupling, and its ions at that structure, its Hartree–Fock orbitals and its dipole in small fields, in PySCF (5 atoms): 327 s on 4 vCPUs (AMD EPYC).", "ωB97X-D3(BJ) single points of a neutral and its cation, with the neutral's Hartree–Fock orbitals and G0W0 levels, in PySCF (5 atoms): 33 s on 4 vCPUs (AMD EPYC)."]}